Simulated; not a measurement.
{"formula": "Mg2CoH5", "space_group": "P4/nmm", "property": "lattice thermal conductivity", "of": {"temperature_K": 300}, "method": {"name": "the phonons' Boltzmann equation with three-phonon, four-phonon and isotope scattering, and wave-like tunnelling between branches, on forces from r²SCAN", "program": "The DFT code, phono3py 4.13 and FourPhonon 1.3, with our own scripts for the force constants", "known_error": "In our test of r²SCAN near 300 K on 7 crystals with such strongly damped phonons, it was typically a factor of 1.4 from the measured value, and mostly too low. None of those was a metal or a magnet, or held hydrogen."}, "notes": ["The crystal is taken as perfectly ordered, and any mixing of its elements on one kind of site, as in a solid solution, would usually lower the conductivity, and greatly if their masses differ widely.", "The conductivity is a mean over directions, for the perfect lattice as it is at 0 K, whether or not that survives to this temperature.", "The force constants were fitted to the forces in 68 randomly displaced supercells, with Born charges found by perturbation theory with r²SCAN.", "The strongest bonds set the cubic forces' share, which says little of a loosely held atom.", "The carriers' medians are weighted by the heat that each mode carries, and that of the free path needn't be the product of the other two. These medians follow whichever modes still carry the heat, so more scattering can raise them.", "Branches are counted from the lowest at each wavevector.", "The phonons' mesh has 405 wavevectors, and a listed mode's share of the heat is that of all its equivalent wavevectors together. The modes nearest Γ also stand for the longer waves that the mesh misses, so their shares, and those of the lowest frequencies, depend on the mesh.", "Tunnelling between branches is in the conductivity, and is left out of the shares of the heat and of the medians.", "Hydrogen's zero-point motion is large, and its effect on the force constants is left out. In our test, r²SCAN gave LiH 1.5 times its measured conductivity, and NaH 3 times a pressed pellet's.", "An element's sites are numbered in the order in which the structure lists them.", "Wavevectors q are in the reciprocal axes of the conventional cell."], "caution": "Some of these results are doubtful; see the notes after them.", "structure": {"origin_choice": 2, "cell": {"a": 4.415, "c": 6.542}, "sites": [["Mg", "2a", 0.75, 0.25, 0], ["Mg", "2b", 0.75, 0.25, 0.5], ["Co", "2c", 0.25, 0.25, 0.2422], ["H", "2c", 0.25, 0.25, 0.0062], ["H", "8j", 0.0092, 0.0092, 0.2704]], "relaxed_in": "r²SCAN", "starting_structure": "a calculated one from the Materials Project"}, "values": {"conductivity_W_per_m_K": 8.9, "conductivity_by_axis_W_per_m_K": {"a": 9.4, "b": 9.4, "c": 7.9}, "isotopically_pure_conductivity_W_per_m_K": 9.1, "conductivity_in_100_nm_grains_W_per_m_K": 6.6, "conductivity_by_axis_within_one_100_nm_grain_W_per_m_K": {"a": 6.9, "b": 6.9, "c": 5.9}, "frequency_below_which_heat_is_carried_in_100_nm_grains_cm-1": {"50%": 130, "90%": 218}, "percent_of_heat_by_the_lowest_three_branches_in_100_nm_grains": 65, "lattice_thermal_diffusivity_mm2_per_s": 3.3, "isochoric_heat_capacity_MJ_per_m3_K": 2.67, "heat_carriers": {"median_free_path_nm": 26, "median_speed_km_per_s": 4.1, "median_lifetime_ps": 5.5, "percent_of_heat_capacity_that_carries_half_the_heat": 1.6}, "frequency_below_which_heat_is_carried_cm-1": {"50%": 111, "90%": 203}, "percent_of_heat_by_frequency_cm-1": {"0 to 50": 8, "50 to 75": 17, "75 to 100": 19, "100 to 125": 13, "125 to 150": 18, "150 to 175": 9, "175 to 200": 5, "200 to 225": 4, "225 to 250": 3, "over 250": 3}, "percent_of_heat_by_branch": {"1": 14, "2": 32, "3": 26, "4": 4, "5": 8, "6": 2, "7 to 48": 14}, "modes_that_carry_the_most_heat": [{"branch": 3, "at": "q = (1/9, 0, 0)", "equivalent_wavevectors": 4, "frequency_cm-1": 62, "speed_km_per_s": 7.1, "lifetime_ps": 17, "percent_of_heat": 5.4}, {"branch": 2, "at": "q = (1/9, 0, 0)", "equivalent_wavevectors": 4, "frequency_cm-1": 39, "speed_km_per_s": 4.5, "lifetime_ps": 41, "percent_of_heat": 5.3}, {"branch": 3, "at": "q = (1/9, 1/9, 0)", "equivalent_wavevectors": 4, "frequency_cm-1": 87, "speed_km_per_s": 7.0, "lifetime_ps": 16, "percent_of_heat": 4.3}, {"branch": 2, "at": "q = (1/9, 0, 1/5)", "equivalent_wavevectors": 8, "frequency_cm-1": 61, "speed_km_per_s": 4.5, "lifetime_ps": 16, "percent_of_heat": 4.2}, {"branch": 2, "at": "q = (1/9, 1/9, 1/5)", "equivalent_wavevectors": 8, "frequency_cm-1": 72, "speed_km_per_s": 4.4, "lifetime_ps": 15, "percent_of_heat": 3.1}, {"branch": 3, "at": "q = (1/9, 0, 1/5)", "equivalent_wavevectors": 8, "frequency_cm-1": 92, "speed_km_per_s": 6.5, "lifetime_ps": 5.5, "percent_of_heat": 2.9}, {"branch": 3, "at": "q = (0, 0, 1/5)", "equivalent_wavevectors": 2, "frequency_cm-1": 75, "speed_km_per_s": 7.1, "lifetime_ps": 13, "percent_of_heat": 2.6}, {"branch": 3, "at": "q = (2/9, 1/9, 0)", "equivalent_wavevectors": 8, "frequency_cm-1": 131, "speed_km_per_s": 5.8, "lifetime_ps": 7.7, "percent_of_heat": 2.3}], "heat_capacity_weighted_anharmonic_linewidth_percent_of_frequency": 6.0, "that_linewidth_without_four_phonon_scattering_percent": 3.1, "cubic_forces_at_classical_thermal_displacements_percent_of_harmonic": 20, "four_phonon_percent_of_heat_carrying_phonons_scattering": 15, "tunnelling_percent_of_conductivity": 4}, "ground_state": {"method": "r²SCAN", "program": "dft", "energy_above_hull_meV_per_atom": 0, "magnetic_order": "none"}, "notes_on_the_results": {"notes": ["The conductivity would be 21% higher without four-phonon scattering, and 1% lower in the relaxation-time approximation.", "Our own correction for the longest sound waves, which phono3py's mesh samples poorly, gives 13% of the conductivity.", "The grains' walls are taken to scatter every phonon. The conductivity in grains includes 0.40 W/(m K) of tunnelling, which was calculated again with the walls' scattering added to the modes' widths. The values by axis within one grain include tunnelling.", "Tunnelling isn't calculated again for the mean values without four-phonon scattering and with one isotope of each element, but is held at 0.39 W/(m K).", "By the fitted force constants, the lowest optical mode at Γ is 154 cm⁻¹, moving the atoms mostly along c, with 100% of its kinetic energy on Mg (77% on Mg1 and 23% on Mg2); and the lowest mode of the waves that double the cell, at Z, is 95 cm⁻¹, moving the atoms mostly perpendicular to c, with 49% of its kinetic energy on Co and 47% on Mg (47% on Mg1). A mode can be low because its atoms are heavy, so these shares needn't show which atom is held most loosely.", "At 300 K its phonons are strongly damped. Heat then also shifts their frequencies, which is left out, and can change the value by a third or more.", "The widths and the four-phonon share may be too high, and the conductivity too low, since the crystal has stiff bonds, with phonons up to 2001 cm⁻¹, and where such bonds swing, as in a molecular ion, this method can overstate four-phonon scattering.", "A separate calculation of its harmonic spectrum, by frozen waves, found no imaginary mode at its own wavevectors.", "The remaining notes are on the crystal's structure and ground state.", "In r²SCAN, a gap as narrow as this crystal's is often half the real one, or less."]}, "run_times": {"this_property": ["Drawing of randomly displaced supercells: 2 s on 4 vCPUs (AMD EPYC).", "r²SCAN single point, 72 runs: from 11 s (48 atoms, 48 k-points) to 53 s (80 atoms, 80 k-points) on 16 vCPUs, summing to 30 min.", "r²SCAN DFPT permittivity and Born charges with their ground state (16 atoms, 108 k-points, further k-points of its own for the field's response): 11 s on 16 vCPUs (AMD EPYC).", "phono3py and FourPhonon, phonon Boltzmann transport with three-phonon scattering and randomly sampled four-phonon processes, after a fit of force constants to given forces (16 atoms, 405 three-phonon q-points): 95 s on 16 vCPUs (Intel Xeon).", "Together these used 8.4 vCPU-hours."]}}